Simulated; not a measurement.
{"material": "VCoSi on Si(110)", "family": "metallic compounds on silicon and germanium", "design": {"semiconductor": "Si", "face": "(110)", "contact": "VCoSi"}, "name": "VCoSi on Si(110)", "semiconductor": "Si", "semiconductor_face": "(110)", "contact": "VCoSi", "contact_structure": "relaxed from COD 8102916", "contact_space_group": "Pnma", "spin": "none, so any magnetic order is left out", "terminating_element": null, "segregated_element": null, "method": "Periodic cells of alternating semiconductor and contact, each with two interfaces and its own orientation of the contact, which takes the strain. The learned potential PET-MAD chose each cell's endings and arrangement. Our DFT code then relaxed all but the semiconductor's middle in r²SCAN (PAW, 480 eV). A barrier joins r²SCAN's Fermi level to the bulk's HSE06 band edges through the electrostatic potential in that middle, with spin–orbit coupling in the valence edge. It and the interface energy are means of the cell's two interfaces. The interface energy is against the bulk semiconductor and the strained contact, whose strain energy is the learned potential's, at the chemical potentials given, which are in the middle of any range that is left free, and against the pure element for any added atoms. That with no reservoir has each cell at the potentials that favour it least, of those that the two crystals allow. A relaxation has settled once its forces are under 0.12 eV/Å and the next step promises under 0.03 eV, or once they are under 0.35 eV/Å and two steps have gained under 0.03 eV.", "check_against_measurements": {"summary": "This method failed its comparison with measurements on such contacts. Against published barriers of 12 compound contacts on Si and Ge, half of them sputtered nitrides and most with one reading, it was 0.30 eV off (root mean square). The difference between two contacts was 0.36 eV off, which is worse than the 0.26 eV of predicting none, and had the right sign in only 7 of 18 pairs that differ by 0.2 eV or more. Three of the nitrides, including the worst miss, had an amorphous layer at the interface, which the calculation lacks, but it fails without them too. SiGe and interface energies are unchecked. So these values are this method's, and aren't known to be a real contact's.", "properties": {}}, "notes": ["every interface is clean and at 0 K; the search lets the outer 3 to 4 Å of each crystal mix, which for a reactive metal can take up most or all of the contact, as that may be only 11 Å thick", "the search is short and can miss the lowest arrangement, and the barriers have no image lowering or band bending", "the k-mesh is shifted to leave out the zone's centre, so states at a band's very edge aren't sampled; a negative barrier means that the Fermi level lies in the band, and its size is rough", "VASP supplied the band edges' small steps from the k-mesh to the true extrema, and the spin–orbit shift"], "electron_barrier_eV": 0.54, "hole_barrier_eV": 0.58, "hse06_band_gap_eV": 1.12, "interface_energy_J_per_m2": 1.22, "interface_energy_with_no_reservoir_J_per_m2": 1.65, "values_are": "means over the cells", "cells_without_a_result": 0, "barrier_standard_error_eV": 0.1, "barrier_standard_error_is": "from the 0.14 eV by which such a contact's cells usually scatter", "chemical_potentials_against_the_elements_eV": {"Si": 0.0, "V": -0.83, "Co": -0.83}, "cells": [{"contact_face": "(001)", "contact_strains_percent": [3.9, -3.4], "area_angstrom2": 104.6, "formula": "Co42Si170V40", "electron_barrier_eV": 0.47, "hole_barrier_eV": 0.65, "interface_energy_J_per_m2": 1.05, "k_mesh": [4, 2, 1], "largest_force_eV_per_angstrom": 0.117, "relaxation_settled": true, "thickest_mixed_layer_angstrom": 0.3, "contact_atoms": 122, "contact_atoms_over_3.6_angstrom_from_the_semiconductors": 72, "structure_from_the_learned_potential": {"lattice_angstrom": [[3.846, 5.44, 0.0], [-11.539, 10.879, 0.0], [3.491, -2.872, 38.364]], "species": ["Co", "Co", "Co", "Co", "Co", "Si", "Si", "Si", "Si", "Si", "V", "V", "V", "V", "V", "V", "V", "V", "V", "V", "Si", "Si", "Si", "Si", "Si", "Co", "Co", "Co", "Co", "Co", "Si", "Si", "Si", "Si", "Si", "Si", "Si", "Si", "Si", "Si", "Si", "Si", "Si", "Si", "Si", "Si", "Si", "Si", "Si", "Si", "Si", "Si", "Si", "Si", "Si", "Si", "Si", "Si", "Si", "Si", "Si", "Si", "Si", "Si", "Si", "Si", "Si", "Si", "Si", "Si", "Si", "Si", "Si", "Si", "Si", "Si", "Si", "Si", "Si", "Si", "Si", "Si", "Si", "Si", "Si", "Si", "Si", "Si", "Si", "Si", "Si", "Si", "Si", "Si", "Si", "Si", "Si", "Si", "Si", "Si", "Si", "Si", "Si", "Si", "Si", "Si", "Si", "Si", "Si", "Si", "Si", "Si", "Si", "Si", "Si", "Si", "Si", "Si", "Si", "Si", "Si", "Si", "Si", "Si", "Si", "Si", "Si", "Si", "Si", "Si", "Si", "Si", "Si", "Si", "Si", "Si", "Si", "Si", "Si", "Si", "Si", "Si", "Si", "Si", "Si", "Si", "Si", "Si", "Si", "Si", "Si", "Si", "Si", "Si", "Si", "Si", "Si", "Si", "Co", "Si", "Si", "Co", "Co", "Co", "Co", "Co", "Co", "Si", "Si", "Si", "Si", "Si", "V", "V", "V", "V", "V", "V", "V", "V", "V", "V", "Si", "Si", "Si", "Si", "Si", "Co", "Co", "Co", "Co", "Co", "Co", "Co", "Co", "Co", "Co", "Si", "Si", "Si", "Si", "Si", "V", "V", "V", "V", "V", "V", "V", "V", "V", "V", "Si", "Si", "Si", "Si", "Si", "Co", "Co", "Co", "Co", "Co", "Co", "Co", "Co", "Co", "Co", "Si", "Si", "Si", "Si", "Si", "V", "V", "V", "V", "V", "V", "V", "V", "V", "V", "Si", "Si", "Si", "Si", "Si", "Co", "Co", "Co", "Co", "Co"], "cartesian_positions_angstrom": [[-1.893, 2.678, -15.426], [-3.395, 5.908, -15.42], [-4.927, 9.19, -15.377], [-8.062, 15.693, -15.373], [-6.477, 12.423, -15.363], [-9.865, 11.083, -15.062], [-8.293, 7.836, -15.0], [0.13, 3.484, -14.992], [-2.87, 10.025, -14.999], [-1.386, 6.78, -14.973], [-0.522, 9.085, -14.724], [-7.485, 10.108, -14.581], [-5.925, 6.845, -14.582], [0.93, 5.744, -14.558], [-9.052, 13.347, -14.552], [-3.365, 7.933, -13.782], [-0.194, 1.37, -13.653], [-6.325, 14.447, -13.637], [-4.695, 11.187, -13.614], [-1.759, 4.69, -13.61], [1.306, 7.78, -13.303], [-7.181, 12.164, -13.202], [2.756, 4.527, -13.199], [-5.665, 8.961, -13.196], [-4.052, 5.745, -13.219], [-9.215, 11.35, -12.974], [-7.612, 8.038, -12.884], [0.718, 3.771, -12.861], [-0.83, 7.436, -12.872], [-2.036, 9.9, -12.83], [-6.409, 6.477, -11.964], [-0.124, 5.536, -11.909], [-8.157, 9.847, -11.81], [-9.873, 13.043, -11.789], [-3.815, 3.899, -11.771], [-10.904, 10.534, -11.75], [-5.546, 12.948, -11.708], [-0.991, 2.925, -11.644], [-4.004, 9.712, -11.63], [-2.455, 7.884, -11.494], [-5.78, 6.49, -9.672], [-1.733, 1.688, -9.682], [-3.816, 5.181, -9.663], [0.092, 5.832, -9.622], [-7.773, 10.809, -9.646], [-5.822, 12.111, -9.57], [0.076, 0.176, -9.556], [-9.534, 12.372, -9.54], [-3.95, 10.708, -9.494], [-2.054, 6.787, -9.471], [-5.815, 8.021, -7.798], [0.087, 4.266, -7.772], [-5.802, 13.57, -7.714], [-7.643, 15.026, -7.707], [-7.704, 9.436, -7.745], [-3.853, 4.003, -7.658], [1.963, 2.852, -7.67], [-1.809, 2.858, -7.674], [-1.978, 8.135, -7.586], [-3.929, 9.399, -7.6], [-5.799, 12.231, -5.772], [-1.927, 6.758, -5.718], [-5.803, 6.764, -5.791], [-9.589, 12.274, -5.791], [1.985, 6.852, -5.79], [-7.7, 10.844, -5.81], [-3.866, 5.42, -5.773], [-3.894, 10.86, -5.758], [-11.501, 10.909, -5.764], [0.054, 5.49, -5.766], [-7.693, 9.519, -3.846], [-3.846, 4.08, -3.846], [-3.846, 9.519, -3.846], [-7.693, 14.959, -3.846], [0.0, 4.08, -3.846], [-5.77, 13.599, -3.846], [-1.923, 8.159, -3.846], [-5.77, 8.159, -3.846], [-9.616, 13.599, -3.846], [-1.923, 2.72, -3.846], [-5.77, 12.239, -1.923], [-1.923, 6.8, -1.923], [-5.77, 6.8, -1.923], [-9.616, 12.239, -1.923], [1.923, 6.8, -1.923], [-7.693, 10.879, -1.923], [-3.846, 5.44, -1.923], [-3.846, 10.879, -1.923], [-11.539, 10.879, -1.923], [0.0, 5.44, -1.923], [-7.693, 9.519, 0.0], [-3.846, 4.08, 0.0], [-3.846, 9.519, 0.0], [-7.693, 14.959, 0.0], [0.0, 4.08, 0.0], [-5.77, 13.599, 0.0], [-1.923, 8.159, 0.0], [-5.77, 8.159, 0.0], [-9.616, 13.599, 0.0], [-1.923, 2.72, 0.0], [-5.77, 12.239, 1.923], [-1.923, 6.8, 1.923], [-5.77, 6.8, 1.923], [-9.616, 12.239, 1.923], [1.923, 6.8, 1.923], [-7.693, 10.879, 1.923], [-3.846, 5.44, 1.923], [-3.846, 10.879, 1.923], [-11.539, 10.879, 1.923], [0.0, 5.44, 1.923], [-7.693, 9.519, 3.846], [-3.846, 4.08, 3.846], [-3.846, 9.519, 3.846], [-7.693, 14.959, 3.846], [0.0, 4.08, 3.846], [-5.77, 13.599, 3.846], [-1.923, 8.159, 3.846], [-5.77, 8.159, 3.846], [-9.616, 13.599, 3.846], [-1.923, 2.72, 3.846], [-5.818, 12.199, 5.769], [-1.889, 6.801, 5.761], [-5.754, 6.807, 5.778], [-9.646, 12.222, 5.762], [1.934, 6.848, 5.816], [-7.746, 10.84, 5.777], [-3.827, 5.45, 5.804], [-3.847, 10.916, 5.702], [-11.561, 10.86, 5.789], [0.034, 5.456, 5.766], [-3.805, 9.496, 7.531], [-7.797, 9.407, 7.657], [-1.868, 8.212, 7.64], [-7.716, 14.865, 7.678], [-5.797, 8.21, 7.672], [1.888, 2.692, 7.689], [-1.896, 2.822, 7.752], [0.044, 4.14, 7.714], [-5.845, 13.448, 7.762], [-3.825, 4.185, 7.812], [-3.765, 10.825, 9.415], [-7.729, 16.227, 9.558], [-9.657, 12.118, 9.536], [0.111, 5.6, 9.573], [-1.831, 6.915, 9.587], [-5.853, 11.877, 9.586], [-7.86, 10.615, 9.637], [2.051, 6.91, 9.664], [-3.919, 5.592, 9.782], [-5.698, 7.152, 9.789], [-4.195, 9.182, 11.062], [-1.651, 8.347, 11.509], [-8.309, 9.307, 11.596], [-0.049, 4.749, 11.712], [-2.919, 11.441, 11.741], [-10.066, 12.667, 11.752], [-7.292, 15.593, 11.803], [-1.371, 2.44, 11.829], [-6.034, 8.219, 11.875], [-5.635, 12.187, 11.897], [-2.678, 6.121, 11.953], [-4.557, 4.964, 11.953], [-3.495, 8.005, 12.86], [-6.257, 14.015, 12.838], [-4.651, 10.456, 12.89], [-1.888, 4.288, 12.864], [-0.229, 0.983, 12.973], [-8.315, 13.235, 13.192], [0.055, 8.717, 13.224], [1.585, 5.591, 13.206], [-6.83, 9.975, 13.262], [-5.236, 6.715, 13.394], [-9.219, 10.938, 13.636], [0.72, 3.304, 13.626], [-0.857, 6.563, 13.643], [-7.724, 7.596, 13.705], [-2.302, 9.87, 13.824], [-8.079, 15.296, 14.559], [-6.501, 12.001, 14.575], [-3.476, 5.438, 14.611], [-1.944, 2.2, 14.609], [-5.089, 8.771, 14.735], [-5.741, 14.288, 14.997], [-1.138, 4.474, 14.983], [-2.724, 7.733, 15.032], [-4.218, 11.008, 15.084], [0.441, 1.242, 15.059], [-9.066, 12.962, 15.37], [-0.683, 8.582, 15.39], [-7.557, 9.648, 15.403], [0.878, 5.339, 15.373], [-6.04, 6.412, 15.469], [-9.88, 10.668, 16.225], [0.101, 3.075, 16.233], [-1.452, 6.303, 16.217], [-2.982, 9.566, 16.286], [-4.529, 12.853, 16.262], [2.136, 3.907, 16.601], [0.566, 7.157, 16.627], [-4.792, 4.967, 16.652], [-6.372, 8.235, 16.726], [-7.854, 11.508, 16.601], [-7.068, 13.769, 17.031], [2.896, 6.169, 17.028], [-2.47, 3.977, 17.014], [-4.031, 7.248, 17.073], [-5.554, 10.493, 17.079], [-9.769, 12.688, 17.936], [0.221, 5.07, 17.946], [-1.318, 8.324, 17.983], [-2.862, 11.57, 18.005], [-8.251, 9.438, 17.98], [-10.571, 10.416, 18.354], [-0.575, 2.815, 18.36], [-2.112, 6.058, 18.364], [-3.656, 9.319, 18.421], [-5.186, 12.599, 18.401], [2.79, 4.13, 18.753], [1.244, 7.409, 18.761], [-4.133, 5.211, 18.789], [-5.682, 8.481, 18.83], [-7.219, 11.756, 18.77], [-6.431, 14.031, 19.609], [-0.26, 0.976, 19.548], [-1.806, 4.237, 19.596], [-3.338, 7.48, 19.614], [-4.89, 10.765, 19.63], [-8.46, 13.188, 20.003], [1.561, 5.58, 19.965], [0.019, 8.828, 20.016], [-5.366, 6.639, 20.016], [-6.918, 9.926, 20.014], [-9.24, 10.904, 20.393], [0.752, 3.338, 20.386], [-0.78, 6.563, 20.41], [-2.314, 9.823, 20.441], [-7.708, 7.652, 20.45], [-8.113, 15.295, 21.335], [-1.914, 2.207, 21.318], [-3.465, 5.473, 21.351], [-4.997, 8.733, 21.334], [-6.57, 12.008, 21.346], [-5.79, 14.27, 21.764], [0.434, 1.238, 21.645], [-1.144, 4.486, 21.743], [-2.674, 7.737, 21.75], [-4.234, 10.991, 21.777], [-9.118, 12.956, 22.153], [0.892, 5.324, 22.11], [-0.647, 8.573, 22.157], [-6.046, 6.374, 22.14], [-7.607, 9.67, 22.145]]}, "structure_relaxed_in_r2scan": {"lattice_angstrom": [[3.846, 5.44, 0.0], [-11.539, 10.879, 0.0], [3.515, -2.857, 38.377]], "species": ["Co", "Co", "Co", "Co", "Co", "Si", "Si", "Si", "Si", "Si", "V", "V", "V", "V", "V", "V", "V", "V", "V", "V", "Si", "Si", "Si", "Si", "Si", "Co", "Co", "Co", "Co", "Co", "Si", "Si", "Si", "Si", "Si", "Si", "Si", "Si", "Si", "Si", "Si", "Si", "Si", "Si", "Si", "Si", "Si", "Si", "Si", "Si", "Si", "Si", "Si", "Si", "Si", "Si", "Si", "Si", "Si", "Si", "Si", "Si", "Si", "Si", "Si", "Si", "Si", "Si", "Si", "Si", "Si", "Si", "Si", "Si", "Si", "Si", "Si", "Si", "Si", "Si", "Si", "Si", "Si", "Si", "Si", "Si", "Si", "Si", "Si", "Si", "Si", "Si", "Si", "Si", "Si", "Si", "Si", "Si", "Si", "Si", "Si", "Si", "Si", "Si", "Si", "Si", "Si", "Si", "Si", "Si", "Si", "Si", "Si", "Si", "Si", "Si", "Si", "Si", "Si", "Si", "Si", "Si", "Si", "Si", "Si", "Si", "Si", "Si", "Si", "Si", "Si", "Si", "Si", "Si", "Si", "Si", "Si", "Si", "Si", "Si", "Si", "Si", "Si", "Si", "Si", "Si", "Si", "Si", "Si", "Si", "Si", "Si", "Si", "Si", "Si", "Si", "Si", "Si", "Co", "Si", "Si", "Co", "Co", "Co", "Co", "Co", "Co", "Si", "Si", "Si", "Si", "Si", "V", "V", "V", "V", "V", "V", "V", "V", "V", "V", "Si", "Si", "Si", "Si", "Si", "Co", "Co", "Co", "Co", "Co", "Co", "Co", "Co", "Co", "Co", "Si", "Si", "Si", "Si", "Si", "V", "V", "V", "V", "V", "V", "V", "V", "V", "V", "Si", "Si", "Si", "Si", "Si", "Co", "Co", "Co", "Co", "Co", "Co", "Co", "Co", "Co", "Co", "Si", "Si", "Si", "Si", "Si", "V", "V", "V", "V", "V", "V", "V", "V", "V", "V", "Si", "Si", "Si", "Si", "Si", "Co", "Co", "Co", "Co", "Co"], "cartesian_positions_angstrom": [[-1.888, 2.667, -15.428], [-3.382, 5.909, -15.404], [-4.931, 9.176, -15.378], [-8.039, 15.687, -15.366], [-6.469, 12.418, -15.36], [-9.853, 11.1, -15.047], [-8.291, 7.849, -15.021], [0.126, 3.486, -15.006], [-2.88, 10.017, -15.001], [-1.378, 6.792, -14.977], [-0.513, 9.079, -14.717], [-7.487, 10.11, -14.558], [-5.937, 6.827, -14.564], [0.93, 5.72, -14.527], [-9.065, 13.358, -14.539], [-3.362, 7.928, -13.758], [-0.192, 1.362, -13.651], [-6.325, 14.456, -13.62], [-4.714, 11.208, -13.611], [-1.792, 4.67, -13.604], [1.306, 7.766, -13.325], [-7.193, 12.173, -13.22], [2.745, 4.532, -13.212], [-5.664, 8.948, -13.216], [-4.086, 5.736, -13.254], [-9.21, 11.337, -12.948], [-7.614, 8.04, -12.905], [0.714, 3.756, -12.865], [-0.817, 7.426, -12.861], [-2.035, 9.898, -12.812], [-6.404, 6.488, -11.994], [-0.157, 5.51, -11.922], [-8.151, 9.826, -11.833], [-9.87, 13.042, -11.806], [-3.83, 3.9, -11.796], [-10.921, 10.567, -11.761], [-5.509, 12.881, -11.733], [-0.964, 2.892, -11.673], [-3.997, 9.712, -11.646], [-2.369, 7.968, -11.455], [-5.795, 6.494, -9.697], [-1.728, 1.686, -9.67], [-3.822, 5.173, -9.669], [0.084, 5.837, -9.632], [-7.775, 10.797, -9.65], [-5.821, 12.11, -9.567], [0.067, 0.158, -9.549], [-9.538, 12.371, -9.546], [-3.96, 10.683, -9.49], [-2.062, 6.803, -9.462], [-5.823, 8.013, -7.794], [0.078, 4.274, -7.767], [-5.802, 13.569, -7.712], [-7.651, 15.018, -7.696], [-7.706, 9.441, -7.737], [-3.853, 4.01, -7.654], [1.95, 2.848, -7.666], [-1.813, 2.857, -7.663], [-1.978, 8.134, -7.571], [-3.935, 9.39, -7.586], [-5.803, 12.234, -5.772], [-1.926, 6.757, -5.713], [-5.809, 6.763, -5.791], [-9.593, 12.276, -5.79], [1.986, 6.851, -5.786], [-7.704, 10.844, -5.807], [-3.87, 5.423, -5.771], [-3.901, 10.86, -5.757], [-11.503, 10.906, -5.762], [0.052, 5.49, -5.765], [-7.693, 9.519, -3.846], [-3.846, 4.08, -3.846], [-3.846, 9.519, -3.846], [-7.693, 14.959, -3.846], [0.0, 4.08, -3.846], [-5.77, 13.599, -3.846], [-1.923, 8.159, -3.846], [-5.77, 8.159, -3.846], [-9.616, 13.599, -3.846], [-1.923, 2.72, -3.846], [-5.77, 12.239, -1.923], [-1.923, 6.8, -1.923], [-5.77, 6.8, -1.923], [-9.616, 12.239, -1.923], [1.923, 6.8, -1.923], [-7.693, 10.879, -1.923], [-3.846, 5.44, -1.923], [-3.846, 10.879, -1.923], [-11.539, 10.879, -1.923], [0.0, 5.44, -1.923], [-7.693, 9.519, 0.0], [-3.846, 4.08, 0.0], [-3.846, 9.519, 0.0], [-7.693, 14.959, 0.0], [0.0, 4.08, 0.0], [-5.77, 13.599, 0.0], [-1.923, 8.159, 0.0], [-5.77, 8.159, 0.0], [-9.616, 13.599, 0.0], [-1.923, 2.72, 0.0], [-5.77, 12.239, 1.923], [-1.923, 6.8, 1.923], [-5.77, 6.8, 1.923], [-9.616, 12.239, 1.923], [1.923, 6.8, 1.923], [-7.693, 10.879, 1.923], [-3.846, 5.44, 1.923], [-3.846, 10.879, 1.923], [-11.539, 10.879, 1.923], [0.0, 5.44, 1.923], [-7.693, 9.519, 3.846], [-3.846, 4.08, 3.846], [-3.846, 9.519, 3.846], [-7.693, 14.959, 3.846], [0.0, 4.08, 3.846], [-5.77, 13.599, 3.846], [-1.923, 8.159, 3.846], [-5.77, 8.159, 3.846], [-9.616, 13.599, 3.846], [-1.923, 2.72, 3.846], [-5.816, 12.197, 5.767], [-1.878, 6.796, 5.749], [-5.752, 6.795, 5.764], [-9.647, 12.227, 5.764], [1.94, 6.846, 5.812], [-7.75, 10.843, 5.775], [-3.817, 5.448, 5.799], [-3.85, 10.912, 5.698], [-11.557, 10.858, 5.786], [0.04, 5.451, 5.766], [-3.81, 9.473, 7.508], [-7.791, 9.407, 7.649], [-1.854, 8.216, 7.608], [-7.709, 14.866, 7.672], [-5.802, 8.187, 7.653], [1.894, 2.695, 7.687], [-1.893, 2.814, 7.742], [0.044, 4.139, 7.715], [-5.839, 13.444, 7.757], [-3.813, 4.192, 7.808], [-3.728, 10.814, 9.382], [-7.724, 16.221, 9.56], [-9.638, 12.12, 9.536], [0.09, 5.613, 9.564], [-1.85, 6.956, 9.567], [-5.825, 11.88, 9.594], [-7.846, 10.596, 9.643], [2.05, 6.914, 9.663], [-3.909, 5.597, 9.788], [-5.743, 7.098, 9.75], [-4.169, 9.225, 11.078], [-1.66, 8.34, 11.524], [-8.34, 9.289, 11.619], [-0.091, 4.813, 11.732], [-2.955, 11.468, 11.818], [-10.062, 12.616, 11.767], [-7.303, 15.584, 11.814], [-1.358, 2.442, 11.851], [-6.024, 8.217, 11.771], [-5.634, 12.231, 11.913], [-2.689, 6.121, 12.023], [-4.558, 4.968, 11.938], [-3.503, 8.021, 12.87], [-6.28, 14.028, 12.858], [-4.698, 10.475, 12.889], [-1.88, 4.267, 12.877], [-0.231, 0.976, 12.96], [-8.324, 13.219, 13.214], [0.044, 8.738, 13.239], [1.591, 5.579, 13.22], [-6.853, 9.95, 13.278], [-5.272, 6.746, 13.392], [-9.217, 10.918, 13.639], [0.716, 3.291, 13.616], [-0.838, 6.571, 13.619], [-7.712, 7.606, 13.727], [-2.319, 9.924, 13.818], [-8.084, 15.282, 14.551], [-6.528, 11.999, 14.549], [-3.488, 5.478, 14.577], [-1.956, 2.191, 14.576], [-5.088, 8.765, 14.731], [-5.751, 14.266, 15.023], [-1.156, 4.478, 14.986], [-2.711, 7.758, 15.038], [-4.245, 10.999, 15.089], [0.421, 1.218, 15.053], [-9.094, 12.958, 15.367], [-0.674, 8.601, 15.394], [-7.566, 9.656, 15.416], [0.872, 5.338, 15.367], [-6.067, 6.422, 15.483], [-9.861, 10.666, 16.213], [0.116, 3.071, 16.195], [-1.433, 6.314, 16.203], [-2.968, 9.574, 16.283], [-4.517, 12.842, 16.264], [2.138, 3.907, 16.606], [0.587, 7.165, 16.62], [-4.78, 4.984, 16.647], [-6.366, 8.244, 16.732], [-7.84, 11.518, 16.604], [-7.067, 13.77, 17.058], [2.914, 6.157, 17.042], [-2.456, 3.982, 17.038], [-4.016, 7.258, 17.088], [-5.537, 10.487, 17.113], [-9.748, 12.683, 17.934], [0.238, 5.075, 17.938], [-1.295, 8.325, 17.976], [-2.842, 11.572, 18.006], [-8.244, 9.451, 17.985], [-10.561, 10.428, 18.358], [-0.552, 2.824, 18.344], [-2.098, 6.073, 18.364], [-3.635, 9.333, 18.428], [-5.173, 12.614, 18.406], [2.806, 4.133, 18.761], [1.271, 7.412, 18.76], [-4.113, 5.217, 18.792], [-5.654, 8.482, 18.837], [-7.192, 11.754, 18.777], [-6.447, 14.041, 19.624], [-0.283, 0.984, 19.561], [-1.812, 4.244, 19.607], [-3.355, 7.489, 19.627], [-4.902, 10.774, 19.641], [-8.465, 13.183, 20.015], [1.545, 5.577, 19.976], [0.019, 8.823, 20.024], [-5.379, 6.638, 20.04], [-6.922, 9.92, 20.029], [-9.241, 10.902, 20.405], [0.743, 3.345, 20.395], [-0.791, 6.572, 20.418], [-2.317, 9.828, 20.458], [-7.721, 7.661, 20.465], [-8.119, 15.316, 21.322], [-1.905, 2.202, 21.316], [-3.461, 5.485, 21.335], [-5.0, 8.745, 21.34], [-6.566, 12.013, 21.339], [-5.793, 14.265, 21.786], [0.442, 1.246, 21.659], [-1.141, 4.481, 21.761], [-2.675, 7.74, 21.766], [-4.231, 10.992, 21.79], [-9.117, 12.977, 22.174], [0.887, 5.336, 22.137], [-0.645, 8.584, 22.182], [-6.059, 6.399, 22.18], [-7.611, 9.675, 22.167]]}}, {"contact_face": "(101)", "contact_strains_percent": [4.7, -5.3], "area_angstrom2": 62.8, "formula": "Co31Si107V24", "electron_barrier_eV": 0.62, "hole_barrier_eV": 0.5, "interface_energy_J_per_m2": 1.39, "k_mesh": [4, 4, 1], "largest_force_eV_per_angstrom": 0.037, "relaxation_settled": true, "thickest_mixed_layer_angstrom": 0.0, "contact_atoms": 83, "contact_atoms_over_3.6_angstrom_from_the_semiconductors": 51, "structure_from_the_learned_potential": {"lattice_angstrom": [[3.846, 5.44, 0.0], [-7.693, 5.44, 0.0], [0.133, -0.803, 40.547]], "species": ["V", "Si", "Si", "V", "V", "V", "Co", "Co", "Co", "Si", "Si", "Co", "Co", "Si", "Co", "Si", "Si", "Si", "Si", "Si", "Si", "Si", "Si", "Si", "Si", "Si", "Si", "Si", "Si", "Si", "Si", "Si", "Si", "Si", "Si", "Si", "Si", "Si", "Si", "Si", "Si", "Si", "Si", "Si", "Si", "Si", "Si", "Si", "Si", "Si", "Si", "Si", "Si", "Si", "Si", "Si", "Si", "Si", "Si", "Si", "Si", "Si", "Si", "Si", "Si", "Si", "Si", "Si", "Si", "Si", "Si", "Si", "Si", "Si", "Si", "Si", "Si", "Si", "Si", "Si", "Si", "Si", "Si", "Si", "Si", "Si", "Si", "Si", "Si", "Si", "Si", "Si", "Si", "Si", "Si", "Co", "Co", "Co", "Co", "Co", "Si", "Si", "Co", "Co", "Si", "Si", "Co", "Co", "V", "V", "Si", "Si", "V", "V", "V", "V", "Si", "Si", "V", "V", "Co", "Co", "Si", "Si", "Co", "Co", "Co", "Co", "Si", "Si", "Co", "Co", "V", "V", "Si", "Si", "V", "V", "V", "V", "Si", "Si", "V", "V", "Co", "Co", "Si", "Si", "Co", "Co", "Co", "Co", "Si", "Si", "Co", "Co", "V", "V", "Si", "Si", "V", "V"], "cartesian_positions_angstrom": [[-3.889, 9.622, -14.835], [-0.67, 1.214, -14.83], [1.287, 3.892, -14.807], [-5.854, 6.88, -14.738], [-2.69, 2.668, -14.591], [-0.777, 5.305, -14.574], [-1.769, 7.851, -13.982], [-3.512, 5.386, -13.892], [1.574, 5.738, -13.582], [-5.611, 4.66, -13.486], [-3.854, 7.523, -13.396], [-0.163, 2.893, -13.324], [0.167, 0.358, -12.926], [-0.116, 6.957, -12.788], [2.303, 3.556, -12.776], [-1.956, 4.134, -12.69], [-1.495, 1.675, -11.954], [0.404, 4.642, -11.911], [-6.337, 7.299, -11.826], [-3.908, 4.55, -11.616], [-1.74, 8.263, -11.595], [-3.744, 9.615, -11.423], [0.032, 5.446, -9.706], [-1.846, 6.875, -9.654], [1.985, 6.746, -9.636], [-3.848, 5.646, -9.59], [-5.895, 6.77, -9.556], [-3.863, 10.758, -9.399], [-3.826, 4.147, -7.741], [-1.92, 2.759, -7.768], [0.002, 4.106, -7.749], [-1.868, 8.176, -7.688], [1.884, 2.723, -7.676], [-3.848, 9.425, -7.55], [-1.898, 6.804, -5.772], [-5.782, 6.786, -5.765], [-1.927, 1.386, -5.81], [-3.833, 5.452, -5.775], [-0.014, 0.005, -5.73], [0.008, 5.439, -5.789], [-3.846, 4.08, -3.846], [-3.846, 9.519, -3.846], [0.0, 4.08, -3.846], [-1.923, 8.159, -3.846], [1.923, 2.72, -3.846], [-1.923, 2.72, -3.846], [-1.923, 6.8, -1.923], [-5.77, 6.8, -1.923], [-1.923, 1.36, -1.923], [-3.846, 5.44, -1.923], [0.0, 0.0, -1.923], [0.0, 5.44, -1.923], [-3.846, 4.08, 0.0], [-3.846, 9.519, 0.0], [0.0, 4.08, 0.0], [-1.923, 8.159, 0.0], [1.923, 2.72, 0.0], [-1.923, 2.72, 0.0], [-1.923, 6.8, 1.923], [-5.77, 6.8, 1.923], [-1.923, 1.36, 1.923], [-3.846, 5.44, 1.923], [0.0, 0.0, 1.923], [0.0, 5.44, 1.923], [-3.846, 4.08, 3.846], [-3.846, 9.519, 3.846], [0.0, 4.08, 3.846], [-1.923, 8.159, 3.846], [1.923, 2.72, 3.846], [-1.923, 2.72, 3.846], [-1.929, 6.784, 5.744], [-5.748, 6.831, 5.766], [-1.947, 1.331, 5.797], [-3.841, 5.429, 5.763], [0.017, 0.044, 5.739], [-0.031, 5.393, 5.831], [1.965, 2.857, 7.62], [-3.822, 3.989, 7.628], [-1.939, 8.18, 7.622], [-3.797, 9.618, 7.673], [-0.077, 4.016, 7.807], [-1.955, 2.58, 7.808], [-5.623, 6.89, 9.425], [-3.825, 5.387, 9.466], [-1.941, 6.801, 9.489], [-7.559, 5.555, 9.601], [-0.174, 5.291, 9.817], [1.819, 6.623, 9.805], [-4.731, 7.368, 11.534], [-2.799, 10.063, 11.527], [-1.896, 7.793, 11.639], [-4.118, 4.602, 11.701], [-2.568, 1.978, 11.963], [-1.08, 4.966, 12.147], [1.579, 4.999, 12.759], [-3.026, 6.271, 12.882], [-5.667, 6.025, 12.978], [-3.983, 8.866, 12.992], [-2.643, 3.74, 13.294], [-0.511, 6.866, 13.315], [1.632, 2.704, 13.499], [-0.056, 0.2, 13.502], [-0.068, 4.11, 14.036], [-1.863, 1.406, 14.079], [-2.329, 7.874, 14.315], [-4.272, 4.974, 14.353], [-4.435, 7.197, 14.895], [-6.378, 4.517, 14.921], [2.434, 4.39, 15.292], [0.479, 1.701, 15.377], [0.372, 5.89, 15.349], [-1.599, 3.189, 15.404], [-2.145, 5.647, 15.455], [-4.089, 2.873, 15.585], [-2.798, 8.115, 16.795], [-4.74, 5.383, 16.801], [-5.334, 7.861, 16.81], [-7.284, 5.145, 16.84], [0.26, 3.912, 16.935], [-1.667, 1.188, 16.95], [-0.51, 6.502, 17.401], [-2.46, 3.774, 17.424], [-2.585, 5.921, 17.932], [-4.534, 3.208, 17.992], [2.724, 4.181, 18.072], [0.821, 1.478, 18.076], [-4.355, 7.169, 18.736], [-6.298, 4.453, 18.752], [0.973, 5.439, 18.809], [-0.945, 2.722, 18.802], [-1.097, 4.864, 19.32], [-3.014, 2.14, 19.325], [-1.902, 7.456, 19.789], [-3.812, 4.756, 19.786], [-3.983, 8.936, 20.011], [-5.897, 6.223, 20.002], [1.181, 3.25, 19.991], [-0.739, 0.532, 19.992], [0.54, 5.748, 21.284], [-1.385, 3.025, 21.272], [-1.978, 5.481, 21.3], [-3.903, 2.772, 21.298], [-4.061, 6.946, 21.509], [-5.975, 4.243, 21.506], [2.82, 4.138, 21.958], [0.906, 1.401, 21.954], [0.746, 3.549, 22.442], [-1.173, 0.851, 22.454], [-1.585, 7.241, 22.568], [-3.519, 4.537, 22.574], [-1.018, 4.789, 23.243], [-2.938, 2.099, 23.251], [-3.33, 8.486, 23.302], [-5.271, 5.768, 23.356], [-5.41, 7.921, 23.798], [-7.342, 5.189, 23.801], [1.439, 5.098, 24.256], [-0.482, 2.408, 24.307], [-0.641, 6.56, 24.53], [-2.583, 3.893, 24.554], [-3.174, 6.337, 24.581], [-5.072, 3.573, 24.58]]}, "structure_relaxed_in_r2scan": {"lattice_angstrom": [[3.846, 5.44, 0.0], [-7.693, 5.44, 0.0], [0.09, -0.747, 40.531]], "species": ["V", "Si", "Si", "V", "V", "V", "Co", "Co", "Co", "Si", "Si", "Co", "Co", "Si", "Co", "Si", "Si", "Si", "Si", "Si", "Si", "Si", "Si", "Si", "Si", "Si", "Si", "Si", "Si", "Si", "Si", "Si", "Si", "Si", "Si", "Si", "Si", "Si", "Si", "Si", "Si", "Si", "Si", "Si", "Si", "Si", "Si", "Si", "Si", "Si", "Si", "Si", "Si", "Si", "Si", "Si", "Si", "Si", "Si", "Si", "Si", "Si", "Si", "Si", "Si", "Si", "Si", "Si", "Si", "Si", "Si", "Si", "Si", "Si", "Si", "Si", "Si", "Si", "Si", "Si", "Si", "Si", "Si", "Si", "Si", "Si", "Si", "Si", "Si", "Si", "Si", "Si", "Si", "Si", "Si", "Co", "Co", "Co", "Co", "Co", "Si", "Si", "Co", "Co", "Si", "Si", "Co", "Co", "V", "V", "Si", "Si", "V", "V", "V", "V", "Si", "Si", "V", "V", "Co", "Co", "Si", "Si", "Co", "Co", "Co", "Co", "Si", "Si", "Co", "Co", "V", "V", "Si", "Si", "V", "V", "V", "V", "Si", "Si", "V", "V", "Co", "Co", "Si", "Si", "Co", "Co", "Co", "Co", "Si", "Si", "Co", "Co", "V", "V", "Si", "Si", "V", "V"], "cartesian_positions_angstrom": [[-3.865, 9.579, -14.79], [-0.642, 1.18, -14.816], [1.302, 3.858, -14.796], [-5.834, 6.866, -14.691], [-2.677, 2.625, -14.561], [-0.76, 5.301, -14.542], [-1.737, 7.889, -13.983], [-3.552, 5.326, -13.886], [1.632, 5.68, -13.549], [-5.627, 4.653, -13.451], [-3.799, 7.462, -13.365], [-0.149, 2.881, -13.297], [0.198, 0.354, -12.894], [-0.087, 6.93, -12.784], [2.344, 3.498, -12.775], [-1.952, 4.129, -12.7], [-1.518, 1.691, -11.979], [0.398, 4.624, -11.934], [-6.331, 7.296, -11.794], [-3.872, 4.535, -11.586], [-1.691, 8.255, -11.572], [-3.719, 9.57, -11.426], [0.012, 5.423, -9.71], [-1.859, 6.874, -9.636], [1.95, 6.756, -9.646], [-3.864, 5.646, -9.575], [-5.912, 6.774, -9.522], [-3.891, 10.761, -9.41], [-3.832, 4.148, -7.733], [-1.928, 2.756, -7.765], [-0.008, 4.104, -7.737], [-1.877, 8.181, -7.683], [1.869, 2.721, -7.65], [-3.864, 9.427, -7.555], [-1.904, 6.81, -5.77], [-5.788, 6.781, -5.756], [-1.935, 1.386, -5.81], [-3.836, 5.453, -5.774], [-0.024, 0.001, -5.734], [-0.003, 5.442, -5.788], [-3.846, 4.08, -3.846], [-3.846, 9.519, -3.846], [0.0, 4.08, -3.846], [-1.923, 8.159, -3.846], [1.923, 2.72, -3.846], [-1.923, 2.72, -3.846], [-1.923, 6.8, -1.923], [-5.77, 6.8, -1.923], [-1.923, 1.36, -1.923], [-3.846, 5.44, -1.923], [0.0, 0.0, -1.923], [0.0, 5.44, -1.923], [-3.846, 4.08, 0.0], [-3.846, 9.519, 0.0], [0.0, 4.08, 0.0], [-1.923, 8.159, 0.0], [1.923, 2.72, 0.0], [-1.923, 2.72, 0.0], [-1.923, 6.8, 1.923], [-5.77, 6.8, 1.923], [-1.923, 1.36, 1.923], [-3.846, 5.44, 1.923], [0.0, 0.0, 1.923], [0.0, 5.44, 1.923], [-3.846, 4.08, 3.846], [-3.846, 9.519, 3.846], [0.0, 4.08, 3.846], [-1.923, 8.159, 3.846], [1.923, 2.72, 3.846], [-1.923, 2.72, 3.846], [-1.92, 6.785, 5.744], [-5.742, 6.836, 5.769], [-1.938, 1.334, 5.795], [-3.836, 5.429, 5.762], [0.022, 0.048, 5.737], [-0.022, 5.393, 5.833], [1.972, 2.864, 7.621], [-3.804, 3.986, 7.622], [-1.931, 8.183, 7.614], [-3.785, 9.621, 7.661], [-0.073, 4.026, 7.812], [-1.938, 2.575, 7.801], [-5.608, 6.888, 9.417], [-3.807, 5.381, 9.462], [-1.931, 6.813, 9.485], [-7.54, 5.538, 9.596], [-0.162, 5.294, 9.834], [1.84, 6.612, 9.81], [-4.743, 7.38, 11.533], [-2.758, 10.042, 11.527], [-1.88, 7.781, 11.646], [-4.132, 4.624, 11.695], [-2.538, 1.992, 11.964], [-1.135, 4.957, 12.149], [1.508, 5.038, 12.64], [-3.021, 6.257, 12.864], [-5.687, 6.058, 12.992], [-3.897, 8.804, 12.984], [-2.672, 3.726, 13.282], [-0.487, 6.84, 13.312], [1.67, 2.755, 13.478], [-0.066, 0.13, 13.476], [-0.041, 4.14, 14.04], [-1.858, 1.36, 14.087], [-2.299, 7.844, 14.329], [-4.278, 4.981, 14.346], [-4.438, 7.211, 14.891], [-6.37, 4.5, 14.92], [2.462, 4.374, 15.274], [0.514, 1.671, 15.328], [0.378, 5.888, 15.372], [-1.576, 3.165, 15.377], [-2.134, 5.608, 15.446], [-4.07, 2.877, 15.571], [-2.809, 8.11, 16.782], [-4.738, 5.4, 16.787], [-5.344, 7.872, 16.811], [-7.28, 5.142, 16.826], [0.246, 3.92, 16.944], [-1.672, 1.193, 16.956], [-0.509, 6.507, 17.411], [-2.45, 3.767, 17.415], [-2.587, 5.919, 17.924], [-4.536, 3.217, 17.978], [2.722, 4.194, 18.058], [0.811, 1.48, 18.049], [-4.363, 7.176, 18.734], [-6.302, 4.459, 18.747], [0.968, 5.443, 18.813], [-0.948, 2.723, 18.806], [-1.104, 4.868, 19.322], [-3.023, 2.15, 19.326], [-1.904, 7.46, 19.781], [-3.818, 4.762, 19.783], [-3.987, 8.943, 20.001], [-5.909, 6.229, 19.992], [1.181, 3.253, 19.999], [-0.744, 0.535, 20.003], [0.52, 5.764, 21.287], [-1.403, 3.037, 21.273], [-1.995, 5.493, 21.306], [-3.921, 2.786, 21.304], [-4.08, 6.958, 21.511], [-5.994, 4.259, 21.515], [2.812, 4.147, 21.95], [0.898, 1.412, 21.953], [0.734, 3.565, 22.446], [-1.189, 0.86, 22.461], [-1.602, 7.257, 22.57], [-3.535, 4.55, 22.581], [-1.041, 4.8, 23.257], [-2.959, 2.116, 23.263], [-3.355, 8.496, 23.314], [-5.286, 5.784, 23.369], [-5.434, 7.935, 23.797], [-7.359, 5.207, 23.8], [1.424, 5.112, 24.279], [-0.502, 2.426, 24.297], [-0.664, 6.579, 24.526], [-2.605, 3.9, 24.559], [-3.188, 6.343, 24.613], [-5.1, 3.593, 24.594]]}}], "notes_on_the_results": {"notes": ["the search could add or remove atoms at the chemical potentials given, as if from a reservoir, and the interface energy includes what that gained; had the two crystals been their only source, with pure elements left over, the same cells would give 1.65 J/m², or less if those elements reacted in turn"]}, "run_times": ["structure search with the learned potential PET-MAD, 3 runs (162 to 282 atoms): 792 to 1,444 s each on 16 vCPUs (AMD EPYC, Intel Xeon).", "r²SCAN relaxation in our DFT code, 2 runs (162 to 252 atoms): 324 to 452 s each on 16 vCPUs (Intel Xeon).", "r²SCAN single point in our DFT code (252 atoms): 786 s on 60 vCPUs (Intel Xeon).", "r²SCAN single point in our DFT code (162 atoms): 156 s on 16 vCPUs (AMD EPYC)."]}